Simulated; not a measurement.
{"formula": "Au2AsP2", "space_group": "C2/m", "property": "Bader charges", "method": {"name": "r²SCAN, with Bader's analysis of the density", "program": "our DFT code", "known_error": "In our tests on over 100 crystals, our DFT code's and VASP's mean charges of an element differed by 0.01 e in the median, and by about 0.3 e at most, in perchlorates, where our DFT code's match a calculation with all the electrons."}, "notes": ["A Bader charge is not an oxidation state: in a salt it's usually smaller, and in an alloy it also counts how the atoms share the space.", "Our own script averages the atoms' charges, and gives any maximum of the density on a bond between two like atoms of a non-metal or metalloid to those atoms.", "Electrons between the atoms, as in an electride, count as an atom's unless the density has a maximum there.", "The values leave out spin–orbit coupling."], "caution": "The crystal's structure or ground state is in some doubt; see the notes after the results.", "values": {"mean_charges_e": {"Au": -0.08, "As": 0.2, "P": -0.01}, "mean_basin_volumes_Å3": {"Au": 22.5, "As": 20.2, "P": 17.6}}, "structure": {"cell": {"a": 5.94, "b": 14.712, "c": 4.866, "beta": 109.23}, "sites": [["Au", "4e", 0.25, 0.25, 0], ["Au", "4h", 0, 0.1194, 0.5], ["As", "4i", 0.2952, 0, 0.0209], ["P", "8j", 0.175, 0.3729, 0.6723]], "relaxed_in": "r²SCAN", "starting_structure": "a calculated one, made by putting other elements into a structure from the Materials Project or the Crystallography Open Database and relaxing it with the learned potential PET-OMat"}, "ground_state": {"method": "r²SCAN", "program": "our DFT code", "energy_above_hull_meV_per_atom": 0, "magnetic_order": "none"}, "notes_on_the_results": {"notes": ["The remaining notes are on the crystal's structure and ground state.", "The ground state's bands, in r²SCAN, touch or overlap only slightly, and that functional can close a real gap."]}, "run_times": {"this_property": ["Our DFT code, r²SCAN single point with Bader charges (10 atoms, 525 k-points): 14 s on 16 vCPUs (AMD EPYC)."]}}